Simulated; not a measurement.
{"step": "HI* → H* + I*", "face": "MnP-type RhSi(011)", "about": "Part of a network of reactions for the thermal atomic layer deposition of RhSi on itself. The slab was cut from the crystal at rev-vdW-DF2's lattice (a = 5.570, b = 3.107, c = 6.393 Å), and is 7.0 Å thick, with its lowest 50% of atoms held and Si outermost. In rev-vdW-DF2 it had the lowest surface energy of 38 endings of 9 low-index faces that aren't polar, each in its smallest cell, at chemical potentials midway between those of the film's equilibria with its two neighbouring solids. In rev-vdW-DF2's tests of this slab with Cl, CO and an adatom, a finer k-mesh than the energies' moved an energy of adsorption by up to 0.02 eV (1.2%), and more held layers by 0.05 eV (3.8%), where the percentages are of those energies' mean size. The film is taken to be this form of the crystal, though it may grow in another, or be amorphous.", "method": "Plane-wave PAW DFT in our DFT code. rev-vdW-DF2 made the structures and vibrations, from starts that learned potentials proposed, and r²SCAN+rVV10, optB88-vdW and RPBE are single points on those structures. optB88-vdW is close kin to rev-vdW-DF2, so their agreement shows little, and RPBE has no dispersion, so it binds large fragments too weakly. A star marks what is adsorbed. Each fragment is alone in its cell on a clean face, where a film that grows is crowded and rough. Energies are electronic, with no zero-point energy unless they say so. The slab is Rh48Si48, with its lowest 48 atoms held, in a cell of 1.58 nm² by 25 Å, with a dipole correction. Its k-mesh is 2×2 shifted for structures and 2×2 shifted for energies, which are extrapolated from a Gaussian smearing of 0.2 eV. Each energy had a search for lower electronic states. rev-vdW-DF2's also tested for a magnet, and the other methods have spin only where it found one. Wavenumbers are with the slab held still, so by the reduced mass the stretch of a bond to one of its atoms is too low, by up to about half where that atom is much the lighter. Reactants and products are each at their lowest found, and apart, from runs that aren't among those timed here. Free molecules and solids were relaxed in rev-vdW-DF2 too, in cells and meshes of their own, and each method has one cutoff for them and the slab. Atoms count as bonded within 1.22 times the sum of their covalent radii plus 0.1 Å, and hollows of different stacking aren't told apart.", "search": "The learned potential PET-MAD began 18 scans and 40 guesses with the bonds half made, and refined the lowest, which it also tried at 24 other places. Another learned potential climbed from 32 copies of the lowest tops. DFT tried 3 of the lowest paths, and a lower one may exist. Moves between sites and conformers are taken to be faster than the step. One calculator jumped between all these structures, which is the likely cause of any warning on its trajectory's energy.", "known_errors": ["Against 15 barriers of small molecules on Ru, Rh, Ir and NiAl, derived from measurements (three are those of functionals that match molecular beams, one of them RPBE), the mean absolute error was 0.41 eV (46% of the mean size) in rev-vdW-DF2, 0.50 (55%) in r²SCAN+rVV10, 0.35 (39%) in optB88-vdW and 0.16 (18%) in RPBE. On average rev-vdW-DF2 put the 7 from the gas 0.56 eV (77%) too low, the 5 splittings on the surface 0.29 eV (31%) too low and the 3 recombinations 0.28 eV (22%) too high. In rev-vdW-DF2, 29 differences between them of over 0.2 eV (0.87 on average) were 58% off, and 86% had the right sign. So rev-vdW-DF2 missed our pass mark (0.2 eV and 25%, with differences under 50% off and 85% right in sign). RPBE met it. Trends between faces are barely tested. No measured case had a halogen, a precursor or a large ligand, or was on Mo or a silicide.", "A random 162 steps were searched again on PET-MAD alone, about three times as hard and from another seed. In rev-vdW-DF2 its top was over 0.1 eV lower (about 14% of a typical barrier) in 24, and that much higher in 11. Only 10 of the lower ones were converged saddles that lead to the products, and those were at most 0.5 eV lower.", "As a test of the program alone, VASP made r²SCAN+rVV10 single points on the same structures for 1099 steps of smaller fragments without spin. Its barriers differed from our DFT code's by a mean 0.004 eV (0.6% of their mean size), and by at most 0.03."], "outcome": "The top is a saddle that was converged on DFT's forces, with a negative curvature along its mode. DFT relaxations from its two sides gave the structures before and after it. Those could stop at 0.05 eV/Å, so either may be a shelf and no true minimum. The saddle's mode hardly changes the reacting I–H distance, so it's mainly another motion, such as a turn, a slide or an approach to the slab.", "top_above_the_reactants_eV": {"optB88-vdW": 0.18, "RPBE": 0.0}, "top_above_the_free_molecule_eV": {"r²SCAN+rVV10": -0.32, "optB88-vdW": -0.32, "RPBE": 0.07, "signs": "differ, but only by RPBE's"}, "reaction_energy_eV": {"rev-vdW-DF2": -1.26, "r²SCAN+rVV10": -1.37, "optB88-vdW": -1.28, "RPBE": -1.17, "range": "0.20 eV, 16% of their mean size (0.11 eV without RPBE)", "signs": "agree"}, "rates": {"about": "By transition-state theory, at kT/h over the highest in free energy of the top and the two sides, with no tunnelling, diffusion or count of equivalent paths. Where two fragments meet, a constant is per site, and is to be multiplied by both coverages. The adsorbate's atoms vibrate harmonically on a rigid slab, with imaginary modes and those under 50 cm⁻¹ raised to that, which understates the entropy of what is loosely bound.", "°C": [200, 300, 400], "forward": {"rev-vdW-DF2_zero_point_change_to_the_top_eV": -0.01, "rev-vdW-DF2_prefactor_over_the_top_at_300_°C_per_s": "8.9e+12", "log10_rate_constant_per_s": {"rev-vdW-DF2": [11.0, 11.4, 11.6], "r²SCAN+rVV10": [11.0, 11.4, 11.6], "optB88-vdW": [11.1, 11.5, 11.7], "RPBE": [13.0, 13.0, 13.0], "range": [2.0, 1.6, 1.4], "range_without_RPBE": [0.1, 0.1, 0.1]}}, "backward": {"rev-vdW-DF2_zero_point_change_to_the_top_eV": -0.05, "rev-vdW-DF2_prefactor_over_the_top_at_300_°C_per_s": "3.9e+13", "log10_rate_constant_per_s": {"rev-vdW-DF2": [-1.4, 1.3, 3.2], "r²SCAN+rVV10": [-2.5, 0.3, 2.4], "optB88-vdW": [-1.5, 1.2, 3.1], "RPBE": [1.6, 3.7, 5.3], "range": [4.1, 3.4, 2.9], "range_without_RPBE": [1.1, 1.0, 0.8]}}, "from_the_gas": {"about": "Of an ideal gas that is trapped at every collision, and then either leaves or takes this step, on 15 sites a nm².", "collisions_per_site_and_s_at_10_Pa": [7100.0, 6500.0, 6000.0], "log10_chance_per_collision": {"rev-vdW-DF2": [-0.1, -0.1, -0.2], "r²SCAN+rVV10": [0.0, -0.1, -0.1], "optB88-vdW": [0.0, -0.1, -0.1], "RPBE": [-3.0, -2.7, -2.4], "range": [3.0, 2.6, 2.3], "range_without_RPBE": [0.1, 0.0, 0.1]}}}, "in_rev-vdW-DF2": {"apart": {"HI*": "I to 1 Rh", "H*": "H to 1 Si", "I*": "I to 2 Rh and 1 Si"}, "along_the_path": {"before": {"eV_against_the_top_on_the_structures_mesh": -0.18, "parting_I1–H2_Å": 1.67, "bonded": "I to 1 Rh"}, "top": {"eV_against_the_top_on_the_structures_mesh": 0.0, "parting_I1–H2_Å": 1.63, "bonded": "I to 1 Si"}, "after": {"eV_against_the_top_on_the_structures_mesh": -1.42, "parting_I1–H2_Å": 3.52, "bonded": "I to 1 Si; H to 2 Rh"}}, "at_the_top": {"bonds_to_the_slab_Å": {"I1–Si(s)": [3.13]}, "own_bonds_Å": {"I1–H2": 1.63}, "bader_charge_e": 0.09, "bader_charges_e": {"I1": 0.13, "H2": -0.03}, "work_function_eV": {"clean": 4.84, "with_it": 4.51}, "largest_move_of_a_slab_atom_Å": 0.03, "wavenumbers_cm-1": "64i 11 21 41 210 2195", "structure_Å": "I1 0.00 0.00 2.99; H2 0.93 1.34 3.04; Si(s) -0.82 0.52 0.02"}}, "notes": ["No barrier was sought between the gas and its adsorbed state."], "run_times": ["a search for a fragment's poses with the learned potential PET-MAD (98 atoms): 139 s on 16 vCPUs (AMD EPYC).", "a search for a step's saddles with the learned potential PET-MAD (98 atoms): 878 s on 16 vCPUs (AMD EPYC).", "rev-vdW-DF2 search for a saddle and its ends in our DFT code, with the learned potential PET-MAD choosing the steps, 2 runs (98 atoms): 2,703 to 3,886 s each on 16 vCPUs (AMD EPYC, Intel Xeon).", "rev-vdW-DF2 relaxation of a slab in our DFT code (96 atoms): 34 s on 16 vCPUs (AMD EPYC).", "rev-vdW-DF2 single point on a slab in our DFT code, with a search for lower electronic states, 3 runs (96 to 98 atoms): 30 to 351 s each on 16 vCPUs (AMD EPYC).", "r²SCAN+rVV10 single point on a slab in our DFT code, with a search for lower electronic states, 2 runs (96 to 98 atoms): 138 to 194 s each on 16 vCPUs (AMD EPYC).", "optB88-vdW single point on a slab in our DFT code, with a search for lower electronic states, 2 runs (96 to 98 atoms): 26 to 41 s each on 16 vCPUs (AMD EPYC).", "RPBE single point on a slab in our DFT code, with a search for lower electronic states, 2 runs (96 to 98 atoms): 19 to 43 s each on 16 vCPUs (AMD EPYC).", "searches for saddles and their ends with a learned potential, and not DFT (98 atoms): 22 s on one shared H100.", "rev-vdW-DF2 force constants of an adsorbate by finite differences in our DFT code (98 atoms): 232 s on 16 vCPUs (AMD EPYC)."]}